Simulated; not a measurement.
{"formula": "MgAu3", "space_group": "Cmcm", "property": "plasma frequency and Fermi velocity", "method": {"name": "r²SCAN", "program": "The DFT code and BoltzTraP2 26.3.1", "known_error": "In our tests on 28 metals, its plasma frequencies missed the measured ones by 13% in the median and were mostly too high, most of all in the magnets Fe and FeSn, at 1.7 and 2.6 times the measured."}, "notes": ["BoltzTraP2 interpolated the bands from 9152 irreducible k-points. The sums over the Fermi surface are at 300 K, without spin–orbit coupling. The plasma frequency is Drude's, unscreened. All electrons are taken to have one mean free path λ, which isn't calculated. Correlations that make electrons heavier are left out."], "values": {"plasma_frequency_eV": 5.33, "rms_fermi_velocity_1e5_m_per_s": 8.53, "resistivity_times_mean_free_path_1e-16_ohm_m2": 15.9, "lowest_plasma_frequency_eV": 4.83, "highest_plasma_frequency_eV": 6.01, "resistivity_times_mean_free_path_along_best_axis_1e-16_ohm_m2": 13.0, "resistivity_times_mean_free_path_along_worst_axis_1e-16_ohm_m2": 18.9}, "structure": {"cell": {"a": 5.793, "b": 20.076, "c": 9.493}, "sites": [["Mg", "4c", 0, 0.0404, 0.25], ["Mg", "4c", 0, 0.7934, 0.25], ["Mg", "8f", 0, 0.3762, 0.0011], ["Au", "4c", 0, 0.2917, 0.25], ["Au", "4c", 0, 0.5442, 0.25], ["Au", "8d", 0.25, 0.25, 0], ["Au", "8e", 0.2482, 0, 0], ["Au", "8f", 0, 0.1259, 0.0016], ["Au", "8g", 0.2524, 0.1667, 0.25], ["Au", "8g", 0.25, 0.4163, 0.25]], "relaxed_in": "r²SCAN", "starting_structure": "a measured one from the Crystallography Open Database"}, "ground_state": {"method": "r²SCAN", "program": "dft", "energy_above_hull_meV_per_atom": 0, "magnetic_order": "none"}, "notes_on_the_results": {"notes": ["The plasma frequency is 6.01 eV along c, 5.09 along a and 4.83 along b, with a root mean square of 5.33. On their own k-mesh, these sums have 0.26 states per eV and atom at the Fermi level.", "The resistivity times λ is 13.0 × 10⁻¹⁶ Ω m² along c, 17.2 along a and 18.9 along b, with a harmonic mean of 15.9."]}, "run_times": {"this_property": ["r²SCAN single point with band energies, 46 runs (32 atoms, 120 k-points): from 34 s (bands at 37 k-points) to 4.2 min (bands at 398 k-points) on 16 vCPUs (AMD EPYC), summing to 2.2 h.", "BoltzTraP2, band interpolation and Boltzmann transport, 5 runs (32 atoms, 12 bands): from 4 s (37 irreducible k-points) to 14 s (1,222 irreducible k-points) on 4 vCPUs (AMD EPYC), summing to 44 s.", "BoltzTraP2, band interpolation and Boltzmann transport, 2 runs (32 atoms, 12 bands): 57 s (3,312 irreducible k-points) and 5.4 min (9,152 irreducible k-points) on 32 vCPUs (AMD EPYC).", "Together these used 39 vCPU-hours."]}}